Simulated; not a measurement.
{"formula": "Ni5Se8", "space_group": "F-43m", "property": "Bader charges", "method": {"name": "r²SCAN, with Bader's analysis of the density", "program": "our DFT code", "known_error": "In our tests on over 100 crystals, our DFT code's and VASP's mean charges of an element differed by 0.01 e in the median, and by about 0.3 e at most, in perchlorates, where our DFT code's match a calculation with all the electrons."}, "notes": ["Sites are numbered by element in the order of the structure's list, and are given only where an element's atoms differ by 0.05 e or more.", "A Bader charge is not an oxidation state: in a salt it's usually smaller, and in an alloy it also counts how the atoms share the space.", "Our own script averages the atoms' charges, and gives any maximum of the density on a bond between two like atoms of a non-metal or metalloid to those atoms.", "Electrons between the atoms, as in an electride, count as an atom's unless the density has a maximum there."], "structure": {"cell": {"a": 9.891}, "sites": [["Ni", "4a", 0, 0, 0], ["Ni", "16e", 0.3778, 0.3778, 0.3778], ["Se", "16e", 0.1339, 0.1339, 0.1339], ["Se", "16e", 0.6164, 0.6164, 0.6164]], "relaxed_in": "r²SCAN", "starting_structure": "a calculated one from the Alexandria database"}, "values": {"mean_charges_e": {"Ni": 0.48, "Se": -0.3}, "charges_of_unlike_sites_e": {"Ni1": 0.37, "Ni2": 0.5, "Se1": -0.34, "Se2": -0.25}, "mean_basin_volumes_Å3": {"Ni": 11.1, "Se": 23.3}}, "ground_state": {"method": "r²SCAN", "program": "our DFT code", "energy_above_hull_meV_per_atom": 13, "magnetic_order": "none"}, "run_times": {"this_property": ["Our DFT code, r²SCAN single point with Bader charges (13 atoms, 7×7×7 k-mesh): 44 s on 4 vCPUs (AMD EPYC)."]}}